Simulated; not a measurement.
{"series": "Scattering at Ru(0001), with half of a further layer on random sites", "what_changes": "what then covers it", "about": "These values are gathered from the members' own records, and the series may have further members that aren't given here. A pair of members is compared in the methods that have both. The methods disagree on it if two put it in opposite orders, each by more than any stated margin, and it's otherwise too close to tell if one is within that margin. Signs are counted likewise. A percentage is null where the mean size is within the margin. Agreement between methods doesn't show that they're right.", "quantities": [{"quantity": "drift_lost", "methods_and_checks": ["Plane-wave PAW DFT in the DFT code gave the probabilities with which the face reflects each Bloch state at the Fermi level of a half-infinite crystal into each other one. Boltzmann's equation then gave what that costs a current along the face, with the crystal's own band velocities and one mean free path for all states. Nothing is fitted. Structures were relaxed in r²SCAN (with rVV10 under a sheet), in cells about 1 nm wide, but for steps and ordered layers. A learned potential first relaxed any defects and roughness, and annealed or melted any cover that was laid at random, which may have ordered. All methods share those structures. Faces and their endings were chosen by their geometry, and not by their energies. drift_lost is 0 for a face that keeps every electron's velocity along it, and 1 for a diffuse one, and it passes 1 where electrons are turned back. One minus it is the specularity that gives a thick film the same resistivity under Fuchs' boundary condition on this crystal's own Fermi surface. That isn't the one that the free-electron formula would fit, nor the share that keeps its wavevector. The added resistivity times the thickness is for one such face on a film that is much thicker than the mean free path, and doesn't depend on that path. Both are means over the current's directions in the face, unless one is named. A point defect's cross-section is the rise in drift_lost over the flat bare face's, times the area for each defect. The atoms are frozen. Left out are roughness on scales beyond the cell, any conduction by surface states or by a covering layer itself, collisions while an electron lingers at the face, and a thin film's own quantised bands. This method missed its lab check. The main method differed from 14 measured rises in resistivity of thin single-crystal films, of 6 elemental metals, by a factor of 1.8 on average (all too low), with a guessed roughness or cover and the other face diffuse. In the one magnet it was over fourfold too low. It differed from 12 measured effects of covering or roughening a face by a factor of 2.0 on average, and on differences between one metal's covers did hardly better than predicting none. Nearly all of those measurements are from one laboratory. No compound has a firm check. Earlier calculations of scattering at faces missed too. For adsorbates in eight small cells, a cutoff of 570 eV, a thicker slab and a denser self-consistent mesh each moved drift_lost by at most 1.5%, four times the summed k-points by at most 3% (but one bare face's by 7%), and a deeper and finer relaxation by at most 6%. Cells 1.5 times as wide moved it by at most 3% for four rough faces and by +13% for an oxidised one, and raised four lone adsorbates' cross-sections by 0 to 23%. A smearing of 0.2 eV can itself change a face's reflections. Quantum wave packets, in tight-binding models fitted to DFT, were run on wide unrelaxed films 4 to 10 nm thick, with a lifetime of 15 fs. Their rise over the bulk's resistivity was the following multiple of this model's for the same finite film: 1.07 to 1.4 for rough Cu(111) and Cu(100), 1.4 to 1.6 for rough Rh(111), 1.6 to 2.4 for rough Mo(100), 0.8 to 0.9 for flat Cu(111), 1.2 to 1.3 for flat Rh(111), and 1.6 to 1.9 for flat Mo(100). On flat Cu(100) they gave a rise of 2 to 4%, where this model gives under 0.5%."], "members": [{"member": "nothing", "note": "A whole layer of the conductor is 2.13 Å thick.", "r²SCAN": 0.782, "PBEsol": 0.788, "LAK": 0.771}, {"member": "a thin quenched layer of RuO2", "note": "A whole layer of the conductor is 2.13 Å thick.", "r²SCAN": 0.791, "PBEsol": 0.794, "LAK": 0.786}, {"member": "about 8 O atoms on each nm², laid at random and annealed", "note": "A whole layer of the conductor is 2.13 Å thick.", "r²SCAN": 0.842, "PBEsol": 0.848, "LAK": 0.832}], "agreement": {"margin": 0.02, "all methods": {"on_each_member's_sign": {"agree": 3, "disagree": 0}, "on_each_pair's_order": {"agree": 2, "disagree": 0, "too_close_to_tell": 1}}, "PBEsol against r²SCAN": {"on_each_member's_sign": {"agree": 3, "disagree": 0}, "on_each_pair's_order": {"agree": 2, "disagree": 0, "too_close_to_tell": 1}, "mean_difference": 0.005, "mean_absolute_difference_as_percent_of_the_mean_size": 0.6, "mean_absolute_difference_in_changes_between_members_as_percent_of_their_mean_size": 5.0}, "LAK against r²SCAN": {"on_each_member's_sign": {"agree": 3, "disagree": 0}, "on_each_pair's_order": {"agree": 2, "disagree": 0, "too_close_to_tell": 1}, "mean_difference": -0.00867, "mean_absolute_difference_as_percent_of_the_mean_size": 1.1, "mean_absolute_difference_in_changes_between_members_as_percent_of_their_mean_size": 10.0}}}]}